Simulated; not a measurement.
{"material": "amorphous P₅Se₉₅", "family": "selector and phase-change alloys", "design": {"base": "Se", "second": "P", "second_percent": 5, "third": null, "third_percent": 0, "fourth": null, "fourth_percent": 0}, "nominal_atomic_percent": {"P": 5.0, "Se": 95.0}, "method": "One cell of this glass, which learned potentials quenched from the melt and DFT then relaxed. One cell's values scatter about the glass's. The melts were cooled under a load, which was chosen to bring six trial glasses near their measured densities. So fast a quench leaves more disorder than a real glass has, and the composition may really crystallise or unmix. VASP then calculated the cells in r²SCAN+rVV10 at one k-point, without spin. A cell counts as relaxed if no force is over 0.15 eV/Å. A learned potential proposes how the ions follow a strain or a field, and directions in which it slides are pinned. That can leave one cell's modulus a fifth too high. The moduli are Voigt's averages, an upper bound. Neighbours are counted within 0.4 Å of the sum of their covalent radii but not across four-membered rings, and their means are over the atoms. The mean bond length averages each kind of bond's median. The formation energy is from the elements' crystals and molecules, whose runs had their own cutoff and k-meshes, with no correction. The electrons' responses are plain r²SCAN's. The spectrum is of independent electrons on a finer mesh, with the empty bands raised by HSE06's shift. Tauc's line is fitted where α is 100,000 to 400,000 per cm. The index is at 1550 nm, from that spectrum alone. The index leaves out the defects' absorption, below the Tauc gap or under 0.25 eV in r²SCAN. A nearly gapless cell's index can be a fifth from the others'.", "check_against_measurements": {"summary": "Against measurements on chalcogenide films and glasses, this method's mean error, and its root-mean-square error in a change, were: density 3% low and 4% (32 cases, and 1 with no value); Young's modulus 14% low and 20% (32 cases); index 7% high and 11% (18 cases); dielectric constant κ 4% high and 24% (8 cases, and 2 with no value); Tauc gap 22% low and 29% (27 cases). Over amorphous materials of all sorts, they were 1% high and 2% for 50 bond lengths, and 1% high and 13% for 53 coordination numbers. Between like materials the Tauc gap did no better than predicting no change. There were too few cases to judge dielectric constant κ. No formation energy or thermal conductivity was compared.", "properties": {"density": {"bar": "met", "least_change_taken_as_resolved": "10%"}, "Young's modulus": {"bar": "missed, with an error in a change of 20%, against a bar of 13% and 44% for predicting no change", "least_change_taken_as_resolved": "22%"}, "refractive index": {"bar": "missed, with an error in a change of 11%, against a bar of 3.5% and 22% for predicting no change", "least_change_taken_as_resolved": "13%"}, "mean bond length": {"bar": "missed, with an error in a change of 2.7% among films, against a bar of 2% and 22% for predicting no change", "least_change_taken_as_resolved": "4%"}, "mean coordination number": {"bar": "missed, with an error in a change of 13% (15% among films), against a bar of 10% and 69% for predicting no change", "least_change_taken_as_resolved": "17%"}}, "failed": {"Tauc gap, between like materials": "an error in a change of 29%, against a bar of 9% and 24% for predicting no change"}}, "atoms_in_the_cell": {"P": 6, "Se": 95}, "density_g_per_cm3": 4.148, "youngs_modulus_gpa": 12.113, "mean_coordination": 2.059, "mean_bond_length_angstrom": 2.343, "formation_energy_ev_per_atom": 0.075, "static_dielectric_constant": 7.982, "refractive_index": 2.632, "tauc_gap_ev": 1.569, "bulk_modulus_gpa": 11.104, "shear_modulus_gpa": 4.594, "electronic_dielectric_constant": 6.876, "hse06_gap_between_levels_at_gamma_ev": 1.894, "failures": [], "structure_from_the_learned_potential": {"cubic_cell_side_angstrom": 14.646, "positions_angstrom": {"P": [[1.817, 0.398, 4.485], [5.538, 1.406, 11.717], [14.554, 14.001, 6.723], [1.93, 7.083, 3.628], [5.248, 5.647, 9.011], [0.833, 11.888, 0.924]], "Se": [[6.806, 6.756, 0.034], [4.123, 10.683, 8.296], [6.332, 7.617, 8.654], [12.683, 11.168, 5.402], [8.724, 14.06, 3.893], [5.145, 8.001, 3.308], [5.169, 7.814, 13.347], [12.41, 3.697, 6.874], [4.576, 0.836, 9.702], [1.433, 3.308, 14.266], [14.642, 1.325, 5.531], [3.256, 1.154, 6.083], [4.612, 2.171, 0.831], [4.266, 12.011, 4.958], [8.933, 9.377, 10.545], [8.86, 1.745, 12.868], [12.301, 10.767, 0.047], [4.775, 8.686, 7.211], [3.635, 3.974, 14.136], [11.471, 1.532, 6.736], [9.407, 8.15, 1.378], [7.836, 0.627, 7.088], [13.332, 2.078, 10.063], [12.159, 1.608, 1.074], [7.233, 10.68, 14.169], [1.118, 7.125, 13.66], [5.959, 11.358, 3.468], [10.247, 4.537, 10.413], [9.326, 4.186, 5.246], [11.117, 8.763, 2.84], [12.399, 5.322, 14.049], [8.314, 10.304, 1.542], [1.33, 8.995, 4.208], [6.771, 4.273, 10.011], [2.762, 5.725, 5.266], [8.659, 0.113, 14.589], [9.774, 11.237, 7.562], [12.639, 0.346, 11.521], [8.279, 8.722, 5.29], [4.78, 4.373, 7.381], [12.397, 4.499, 4.683], [6.662, 4.519, 12.299], [4.99, 12.524, 11.617], [9.504, 1.775, 8.128], [0.989, 4.262, 8.606], [2.633, 11.798, 2.03], [13.348, 7.339, 13.569], [0.073, 13.925, 0.475], [0.75, 8.834, 10.759], [2.345, 4.437, 10.625], [0.614, 14.255, 8.696], [11.018, 13.801, 10.284], [0.638, 6.457, 7.995], [1.866, 8.955, 0.23], [10.147, 6.17, 8.597], [8.523, 5.432, 7.154], [2.203, 14.451, 14.019], [10.708, 13.194, 2.899], [13.239, 9.494, 6.936], [6.143, 4.259, 3.195], [11.93, 11.635, 10.176], [13.613, 11.01, 1.952], [6.953, 13.358, 2.556], [1.167, 12.912, 5.174], [3.383, 13.506, 10.243], [12.468, 4.104, 10.968], [10.45, 3.226, 1.141], [1.104, 10.854, 13.587], [11.447, 5.272, 1.659], [5.013, 14.338, 13.144], [3.537, 6.898, 2.016], [6.749, 2.865, 1.254], [9.493, 12.876, 13.541], [1.367, 1.519, 12.704], [7.666, 0.84, 11.096], [8.165, 5.367, 3.574], [5.043, 9.845, 14.486], [0.461, 5.737, 2.451], [0.655, 10.865, 9.52], [10.793, 10.316, 11.735], [8.344, 6.043, 13.061], [13.904, 7.409, 9.677], [12.44, 13.122, 6.688], [0.858, 9.958, 7.353], [5.102, 6.357, 5.106], [10.425, 7.876, 4.927], [0.055, 4.054, 4.002], [8.198, 11.216, 9.356], [5.22, 0.589, 4.819], [5.262, 12.326, 7.074], [11.822, 12.98, 13.956], [8.556, 11.029, 5.601], [3.562, 6.363, 10.338], [6.84, 2.126, 5.376], [12.062, 0.44, 3.103]]}}, "structure_relaxed_by_dft": {"cubic_cell_side_angstrom": 14.546, "positions_angstrom": {"P": [[1.8, 0.565, 4.679], [5.261, 1.021, 11.944], [14.349, 13.869, 6.767], [2.014, 7.429, 3.822], [5.131, 5.493, 9.072], [1.558, 12.467, 0.517]], "Se": [[6.887, 6.515, 0.185], [4.323, 10.443, 8.389], [6.485, 7.321, 8.836], [12.762, 11.102, 5.034], [8.589, 13.937, 3.801], [5.173, 7.711, 3.196], [5.196, 7.646, 13.521], [12.168, 3.684, 6.737], [4.188, 0.73, 9.922], [1.263, 3.853, 0.141], [14.465, 1.375, 5.76], [3.204, 1.268, 6.3], [4.163, 1.761, 0.876], [4.314, 11.678, 5.022], [9.823, 8.747, 10.51], [8.539, 1.585, 12.919], [12.745, 11.162, 0.637], [5.219, 8.55, 7.285], [3.474, 3.734, 14.14], [11.347, 1.452, 6.577], [9.635, 8.024, 1.35], [7.823, 0.487, 7.196], [12.989, 2.002, 9.856], [12.171, 1.54, 1.045], [7.436, 10.527, 14.107], [1.084, 7.378, 13.743], [6.061, 11.075, 3.576], [10.059, 4.759, 10.07], [9.183, 3.975, 4.913], [11.347, 8.578, 2.82], [12.248, 5.636, 13.778], [8.513, 10.166, 1.582], [1.688, 9.504, 3.893], [6.475, 3.936, 10.068], [2.82, 6.3, 5.623], [8.76, 14.476, 0.018], [9.896, 10.789, 7.615], [11.648, 0.568, 11.22], [8.416, 8.374, 5.232], [4.576, 4.297, 7.403], [12.274, 4.252, 4.434], [6.454, 4.304, 12.333], [4.915, 12.122, 11.377], [9.516, 1.687, 8.142], [0.868, 4.42, 8.419], [3.308, 12.478, 1.685], [13.202, 7.708, 13.798], [0.554, 14.356, 14.344], [0.86, 8.697, 10.58], [1.842, 4.738, 10.46], [0.226, 13.963, 8.834], [10.764, 13.499, 9.781], [14.007, 6.392, 8.042], [1.91, 9.212, 0.269], [9.855, 6.127, 8.12], [8.26, 4.943, 6.891], [1.609, 0.93, 12.474], [10.548, 13.033, 2.727], [13.434, 9.359, 6.447], [5.867, 3.805, 3.127], [12.158, 11.604, 10.077], [14.371, 12.133, 1.988], [6.796, 13.125, 2.572], [1.282, 12.921, 5.332], [3.192, 13.12, 10.178], [12.236, 4.106, 10.644], [10.429, 3.133, 0.926], [1.445, 11.092, 13.311], [11.367, 5.19, 1.477], [4.748, 13.703, 13.139], [3.336, 6.776, 2.074], [6.35, 2.297, 1.269], [9.855, 12.73, 13.418], [0.206, 2.725, 12.795], [7.365, 0.591, 11.147], [7.846, 5.051, 3.285], [5.243, 9.777, 14.521], [14.521, 6.608, 3.444], [0.629, 10.628, 9.277], [11.174, 10.269, 11.747], [8.223, 5.831, 12.949], [13.546, 7.301, 10.109], [12.286, 12.899, 6.446], [1.109, 9.914, 7.054], [5.142, 6.166, 5.037], [10.589, 7.641, 4.882], [14.515, 4.217, 3.74], [8.413, 10.227, 9.427], [5.096, 0.429, 5.053], [5.259, 12.202, 7.128], [12.179, 12.885, 13.618], [8.536, 10.688, 5.753], [3.511, 6.44, 10.279], [6.825, 1.898, 5.426], [11.918, 0.354, 3.057]]}}, "run_times": ["melt and quench on a learned NEP in LAMMPS, and an anneal on PET-MAD-S 1.6, 6 runs (97 to 101 atoms): 1,385 to 1,611 s each on 4 vCPUs (AMD EPYC).", "r²SCAN+rVV10 relaxation in VASP, 6 runs (97 to 101 atoms): 690 to 3,545 s each on 16 vCPUs (AMD EPYC).", "r²SCAN response to a field in VASP, 4 runs (97 to 101 atoms): 1,342 to 4,060 s each on 16 vCPUs (AMD EPYC, Intel Xeon).", "r²SCAN+rVV10 force constants in VASP, 4 runs (97 to 101 atoms): 524 to 900 s each on 16 vCPUs (AMD EPYC, Intel Xeon).", "r²SCAN+rVV10 elastic constants in VASP, 6 runs (97 to 101 atoms): 847 to 2,192 s each on 16 vCPUs (AMD EPYC, Intel Xeon).", "HSE06 levels in VASP, 4 runs (97 to 101 atoms): 195 to 367 s each on 16 vCPUs (AMD EPYC).", "r²SCAN optical spectrum in VASP, 4 runs (97 to 101 atoms): 494 to 1,038 s each on 16 vCPUs (AMD EPYC)."]}